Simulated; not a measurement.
{"material": "Lu on GaN(0001)", "family": "contacts to nitride semiconductors", "design": {"semiconductor": "GaN", "face": "(0001)", "contact": "Lu"}, "name": "Lu on GaN(0001)", "semiconductor": "GaN", "semiconductor_face": "(0001)", "contact": "Lu", "contact_structure": "hcp", "contact_space_group": "P6_3/mmc", "spin": "none, so any magnetic order is left out", "terminating_element": null, "segregated_element": null, "method": "Periodic cells of alternating semiconductor and contact, each with two interfaces and its own orientation of the contact, which takes the strain. The learned potential PET-MAD chose each cell's endings and arrangement. Our DFT code then relaxed all but the semiconductor's middle in r²SCAN (PAW, 480 eV). That build's own runs of the bulk crystals set its energies and levels against tables of the crystals' lattices, energies of formation and HSE06 band edges. Those tables and the comparison with measurements were made beforehand, with older builds of our DFT code. A barrier joins r²SCAN's Fermi level to the bulk's HSE06 band edges through the electrostatic potential in that middle, with spin–orbit coupling in the valence edge. It is the named face's, and the interface energy is the mean of that face's and the opposite one's. The interface energy is against the bulk semiconductor and the strained contact, whose strain energy is the learned potential's, at the chemical potentials given, which are in the middle of any range that is left free, and against the pure element for any added atoms. That with no reservoir has each cell at the potentials that favour it least, of those that the two crystals allow. A relaxation has settled once its forces are under 0.12 eV/Å and the next step promises under 0.03 eV, or once they are under 0.35 eV/Å and two steps have gained under 0.03 eV.", "check_against_measurements": {"summary": "This method failed its comparison with measurements on such contacts. Against published electron barriers of 13 contacts on GaN and AlN, it was 1.16 eV off (root mean square), though studies of n-type and p-type layers differ by more than that among themselves. Within one study, the difference between two contacts was 1.00 eV off, which is worse than the 0.42 eV of predicting none. AlGaN₂, BN, most compounds and interface energies are unchecked. That comparison came before the search was made to favour stoichiometric faces, and a rerun of most of its cases was still worse than predicting none. The calculated gaps of GaN and AlN are 3.15 and 5.61 eV, against a measured 3.43 (Liu et al., MRS Proceedings) and 6.02 (Physical Review B 82, 075208, 2010). So these values are this method's, and aren't known to be a real contact's.", "properties": {}}, "notes": ["on this polar face the barrier is rough, as the potential's slope in the semiconductor's middle is followed in a straight line to the face", "the 4f electrons of Lu are held in the core, as for a trivalent atom", "every interface is clean and at 0 K; the search lets the outer 3 to 4 Å of each crystal mix, which for a reactive metal can take up most or all of the contact, as that may be only 11 Å thick", "the search is short and can miss the lowest arrangement, and the barriers have no image lowering or band bending", "the k-mesh is shifted to leave out the zone's centre, so states at a band's very edge aren't sampled; a negative barrier means that the Fermi level lies in the band, and its size is rough", "VASP supplied the band edges' small steps from the k-mesh to the true extrema, and the spin–orbit shift", "the search could add or remove outer atoms, so the element that meets the contact needn't be the one that usually ends this face"], "caution": "Some of these results are doubtful; see the notes after them.", "electron_barrier_eV": null, "hole_barrier_eV": null, "hse06_band_gap_eV": 3.15, "interface_energy_J_per_m2": -3.98, "interface_energy_with_no_reservoir_J_per_m2": -3.38, "values_are": "means over the cells", "cells_without_a_result": 0, "barrier_standard_error_eV": null, "barrier_standard_error_is": null, "chemical_potentials_against_the_elements_eV": {"Ga": -0.65, "N": -0.65, "Lu": 0.0}, "cells": [{"contact_face": "(0001)", "contact_strains_percent": [4.7, 4.7], "area_angstrom2": 35.2, "formula": "Ga31Lu19N35", "electron_barrier_eV": null, "hole_barrier_eV": null, "interface_energy_J_per_m2": -3.98, "rough_electron_barrier_at_the_opposite_face_eV": null, "depth_of_the_deepest_atom_whose_bonding_differs_from_the_bulks_angstrom": 5.2, "k_mesh": [6, 6, 1], "largest_force_eV_per_angstrom": 0.119, "relaxation_settled": true, "thickest_mixed_layer_angstrom": 4.5, "contact_atoms": 19, "contact_atoms_over_3.6_angstrom_from_the_semiconductors": 3, "structure_from_the_learned_potential": {"lattice_angstrom": [[6.377, 0.0, 0.0], [-3.188, 5.523, 0.0], [0.193, -0.968, 36.965]], "species": ["Lu", "Lu", "Lu", "N", "N", "N", "Lu", "Lu", "Lu", "N", "Ga", "Ga", "Ga", "Lu", "N", "N", "N", "N", "Ga", "Ga", "Ga", "Ga", "N", "N", "N", "N", "Ga", "Ga", "Ga", "Ga", "N", "N", "N", "N", "Ga", "Ga", "Ga", "Ga", "N", "N", "N", "N", "Ga", "Ga", "Ga", "Ga", "N", "N", "N", "N", "Ga", "Ga", "Ga", "Ga", "N", "N", "N", "N", "Ga", "Ga", "Ga", "Ga", "Ga", "Ga", "Ga", "N", "N", "Ga", "Lu", "Lu", "Lu", "N", "N", "N", "N", "Lu", "Lu", "Lu", "N", "Lu", "Lu", "Lu", "Lu", "Lu", "Lu"], "cartesian_positions_angstrom": [[-0.235, 4.576, -15.018], [3.044, 2.716, -14.894], [-0.203, 0.927, -14.838], [4.047, 0.828, -13.781], [0.839, 2.813, -13.736], [-2.352, 4.595, -13.668], [1.786, 4.481, -12.488], [2.042, 0.825, -12.41], [-1.184, 2.935, -12.33], [-0.173, 4.713, -11.208], [2.954, 2.706, -10.344], [0.461, 1.75, -10.197], [-1.913, 4.759, -10.061], [4.338, 0.325, -9.783], [3.238, 1.82, -8.274], [0.021, 1.809, -8.196], [-1.592, 4.612, -8.107], [1.559, 4.642, -8.022], [1.617, 2.771, -7.531], [-1.565, 2.756, -7.524], [3.191, 5.516, -7.415], [-0.065, 5.502, -7.322], [0.005, 0.005, -5.494], [4.791, 2.757, -5.559], [-0.016, 5.532, -5.445], [1.603, 2.752, -5.56], [1.601, 4.59, -4.864], [3.193, 1.864, -4.856], [-1.609, 4.586, -4.843], [0.01, 1.849, -4.867], [1.594, 4.602, -2.917], [3.188, 1.841, -2.917], [-1.594, 4.602, -2.917], [0.0, 1.841, -2.917], [0.0, 0.0, -2.277], [4.783, 2.761, -2.277], [0.0, 5.522, -2.277], [1.594, 2.761, -2.277], [0.0, 0.0, -0.32], [4.783, 2.761, -0.32], [0.0, 5.522, -0.32], [1.594, 2.761, -0.32], [1.594, 4.602, 0.32], [3.188, 1.841, 0.32], [-1.594, 4.602, 0.32], [0.0, 1.841, 0.32], [1.594, 4.602, 2.277], [3.188, 1.841, 2.277], [-1.594, 4.602, 2.277], [0.0, 1.841, 2.277], [0.0, 0.0, 2.917], [4.783, 2.761, 2.917], [0.0, 5.522, 2.917], [1.594, 2.761, 2.917], [-0.003, 0.008, 4.89], [4.767, 2.769, 4.89], [0.018, 5.507, 4.868], [1.588, 2.755, 4.856], [1.615, 4.593, 5.543], [3.186, 1.83, 5.544], [-1.589, 4.612, 5.525], [-0.015, 1.855, 5.522], [5.371, 3.204, 8.484], [3.19, 0.516, 7.978], [3.299, 5.634, 8.302], [-1.499, 4.788, 7.434], [0.111, 1.962, 7.454], [1.89, 2.921, 7.801], [1.206, 5.358, 10.688], [1.162, 1.681, 10.747], [4.386, 3.49, 11.275], [-0.893, 5.482, 11.546], [5.51, 1.492, 11.648], [2.131, 3.521, 11.533], [4.37, 3.523, 13.649], [5.431, 1.684, 13.787], [5.253, 5.486, 13.68], [2.23, 3.762, 13.669], [3.167, 5.598, 15.178], [4.217, 3.787, 16.174], [1.275, 5.428, 16.427], [7.46, 1.649, 16.422], [5.33, 1.826, 19.063], [2.248, 3.596, 19.097], [5.347, 5.425, 19.084]]}, "structure_relaxed_in_r2scan": {"lattice_angstrom": [[6.377, 0.0, 0.0], [-3.188, 5.523, 0.0], [0.392, -0.911, 37.063]], "species": ["Lu", "Lu", "Lu", "N", "N", "N", "Lu", "Lu", "Lu", "N", "Ga", "Ga", "Ga", "Lu", "N", "N", "N", "N", "Ga", "Ga", "Ga", "Ga", "N", "N", "N", "N", "Ga", "Ga", "Ga", "Ga", "N", "N", "N", "N", "Ga", "Ga", "Ga", "Ga", "N", "N", "N", "N", "Ga", "Ga", "Ga", "Ga", "N", "N", "N", "N", "Ga", "Ga", "Ga", "Ga", "N", "N", "N", "N", "Ga", "Ga", "Ga", "Ga", "Ga", "Ga", "Ga", "N", "N", "Ga", "Lu", "Lu", "Lu", "N", "N", "N", "N", "Lu", "Lu", "Lu", "N", "Lu", "Lu", "Lu", "Lu", "Lu", "Lu"], "cartesian_positions_angstrom": [[-0.371, 4.577, -15.061], [2.965, 2.654, -14.924], [-0.287, 0.935, -14.873], [4.013, 0.76, -13.826], [0.756, 2.772, -13.707], [-2.378, 4.59, -13.659], [1.679, 4.469, -12.558], [1.972, 0.803, -12.435], [-1.228, 2.959, -12.36], [-0.162, 4.734, -11.251], [2.927, 2.738, -10.433], [0.452, 1.797, -10.185], [-1.855, 4.753, -10.057], [4.318, 0.345, -9.808], [3.255, 1.804, -8.234], [0.044, 1.818, -8.183], [-1.574, 4.608, -8.097], [1.575, 4.657, -8.029], [1.642, 2.778, -7.543], [-1.55, 2.752, -7.527], [3.208, 5.523, -7.426], [-0.041, 5.514, -7.331], [0.015, 0.007, -5.49], [4.799, 2.758, -5.55], [-0.008, 5.534, -5.442], [1.613, 2.76, -5.554], [1.608, 4.594, -4.868], [3.198, 1.865, -4.86], [-1.6, 4.588, -4.848], [0.019, 1.852, -4.872], [1.594, 4.602, -2.917], [3.188, 1.841, -2.917], [-1.594, 4.602, -2.917], [0.0, 1.841, -2.917], [0.0, 0.0, -2.277], [4.783, 2.761, -2.277], [0.0, 5.522, -2.277], [1.594, 2.761, -2.277], [0.0, 0.0, -0.32], [4.783, 2.761, -0.32], [0.0, 5.522, -0.32], [1.594, 2.761, -0.32], [1.594, 4.602, 0.32], [3.188, 1.841, 0.32], [-1.594, 4.602, 0.32], [0.0, 1.841, 0.32], [1.594, 4.602, 2.277], [3.188, 1.841, 2.277], [-1.594, 4.602, 2.277], [0.0, 1.841, 2.277], [0.0, 0.0, 2.917], [4.783, 2.761, 2.917], [0.0, 5.522, 2.917], [1.594, 2.761, 2.917], [0.009, 0.003, 4.875], [4.769, 2.768, 4.882], [0.039, 5.5, 4.865], [1.596, 2.733, 4.837], [1.634, 4.567, 5.521], [3.196, 1.821, 5.573], [-1.574, 4.614, 5.536], [-0.014, 1.848, 5.524], [5.591, 3.328, 8.489], [3.17, 0.644, 8.018], [3.296, 5.633, 8.326], [-1.472, 4.82, 7.439], [0.122, 1.95, 7.446], [1.952, 2.927, 7.75], [1.103, 5.378, 10.701], [1.049, 1.721, 10.774], [4.301, 3.551, 11.212], [-1.009, 5.51, 11.56], [5.379, 1.554, 11.607], [2.052, 3.553, 11.541], [4.301, 3.536, 13.675], [5.34, 1.683, 13.707], [5.191, 5.483, 13.658], [2.16, 3.727, 13.641], [3.109, 5.625, 15.193], [4.167, 3.755, 16.105], [1.233, 5.377, 16.372], [7.442, 1.622, 16.374], [5.371, 1.834, 19.138], [2.238, 3.582, 19.126], [5.382, 5.456, 19.121]]}}], "notes_on_the_results": {"known_limit": "This design's search didn't favour stoichiometric faces.", "why_null": "Values of electron_barrier_eV, hole_barrier_eV, barrier_standard_error_eV, barrier_standard_error_is and rough_electron_barrier_at_the_opposite_face_eV that aren't known to be sound are left out.", "notes": ["in cell 1 one or more of the contact's atoms have at least four N neighbours, as in their nitride, which the mixed layer's thickness can miss; the barrier is that of this reacted interface", "in cell 1 the two interfaces together hold much more N than the semiconductor's formula gives, as the search could add and remove atoms; a real contact with less N to draw on could have another barrier", "in its cell the two crystals have mixed, so the interface isn't abrupt: the barrier there is that of the mixed layer found, and not of the contact's own crystal and face, and the interface energy includes the heat of that reaction, as far as this thin cell and short search let it go", "the search could add or remove atoms at the chemical potentials given, as if from a reservoir, and the interface energy includes what that gained; had the two crystals been their only source, with pure elements left over, the same cells would give −3.38 J/m², or less if those elements reacted in turn", "the bulk lattices, and any relaxation that isn't's, with its printed forces, are from older builds, which hold a lanthanide's 4f shell in the core by other PAW files: pslibrary's, with an added f projector"]}, "run_times": ["structure search with the learned potential PET-MAD (85 atoms): 373 s on 16 vCPUs (AMD EPYC).", "r²SCAN relaxation in our DFT code (85 atoms): 126 s on 16 vCPUs (AMD EPYC).", "r²SCAN single point of a contact's cell in our DFT code (85 atoms): 78 s on 16 vCPUs (AMD EPYC).", "r²SCAN single point of the bulk semiconductor in our DFT code (4 atoms): 3 s on 16 vCPUs (AMD EPYC).", "r²SCAN single points of the bulk references in our DFT code, 2 runs (2 to 4 atoms): 4 to 9 s each on 8 vCPUs (AMD EPYC, Intel Xeon).", "r²SCAN single points of the bulk references in our DFT code, 2 runs (2 to 4 atoms): 5 to 7 s each on 16 vCPUs (AMD EPYC)."]}